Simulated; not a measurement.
{"formula": "UTeI", "space_group": "Pmmn", "property": "Bader charges", "method": {"name": "r²SCAN+rVV10, with Bader's analysis of the density", "program": "our DFT code", "known_error": "In our tests on over 100 crystals, our DFT code's and VASP's mean charges of an element differed by 0.01 e in the median, and by about 0.3 e at most, in perchlorates, where our DFT code's match a calculation with all the electrons."}, "notes": ["A Bader charge is not an oxidation state: in a salt it's usually smaller, and in an alloy it also counts how the atoms share the space.", "Our own script averages the atoms' charges, and gives any maximum of the density on a bond between two like atoms of a non-metal or metalloid to those atoms.", "The values leave out spin–orbit coupling.", "The remaining notes are on the crystal's structure and ground state.", "A partly filled 5f shell has several states in r²SCAN, and a calculation can end in one that is up to 0.1 eV per atom above the lowest, with another gap and another ranking of the magnetic orders.", "The ground state's moments on uranium are the spins alone, without the orbital moments that spin–orbit coupling brings. The real moments on uranium, and their order, may be quite different, or they may vanish.", "r²SCAN puts the filled 5f levels of uranium too high and the empty ones too low, so the real gap may be much wider than r²SCAN's.", "With spin–orbit coupling a gap in r²SCAN+rVV10 is usually too narrow, so it needn't be nearer the real one than the gap without.", "r²SCAN+rVV10 can choose the wrong magnetic order, or give one to a crystal that really has none."], "caution": "The crystal's structure or ground state is in some doubt; see the notes after the results.", "structure": {"origin_choice": 2, "cell": {"a": 4.517, "b": 6.27, "c": 8.722}, "sites": [["U", "2a", 0.25, 0.25, 0.1427], ["Te", "2b", 0.25, 0.75, 0.1144], ["I", "2b", 0.25, 0.75, 0.6076]], "relaxed_in": "r²SCAN+rVV10", "starting_structure": "a calculated one from the Alexandria database"}, "values": {"mean_charges_e": {"U": 1.76, "Te": -1.13, "I": -0.62}, "mean_basin_volumes_Å3": {"U": 24.4, "Te": 46.6, "I": 51.4}}, "ground_state": {"method": "r²SCAN+rVV10", "program": "our DFT code", "energy_above_hull_meV_per_atom": 77, "magnetic_order": "antiferromagnetic"}, "notes_on_the_results": {"notes": ["The remaining notes are on the crystal's structure and ground state.", "In its magnetic order, a distortion shifts atoms by up to 0.02 Å, which is averaged out in the structure that is given."]}, "run_times": {"this_property": ["Our DFT code, r²SCAN+rVV10 single point with Bader charges (12 atoms, 96 k-points, spin-polarised): 4.5 min on 16 vCPUs (AMD EPYC)."]}}